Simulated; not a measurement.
{"title": "Selective deposition: binding and first reactions of Ru(dmbd)(CO)₃ [tricarbonyl(2,3-dimethylbutadiene)ruthenium] on hydroxylated wurtzite ZnO(0001), with 5.6 bridging OH per nm²", "notation": "A star marks what is bound to the surface. ·H marks a molecule or ligand that has taken up a hydrogen. dmbd is 2,3-dimethylbutadiene and CO is carbonyl.", "series": [{"series": "Selective deposition: Ru(dmbd)(CO)₃ [tricarbonyl(2,3-dimethylbutadiene)ruthenium] on each surface", "what_changes": "the surface"}, {"series": "Selective deposition: each precursor on hydroxylated wurtzite ZnO(0001), with 5.6 bridging OH per nm²", "what_changes": "the precursor"}], "method": {"slab": "The slab was cut from the bulk crystal, with 4 bilayers, of which the lowest 2 are held. It has one OH for every two top Zn, at places that were sought with the learned potential PET-MAD and ranked in r²SCAN+rVV10. Its back has H on half of the O, which fills its bands. For this record DFT relaxed all but the 54 held atoms of the slab's 114 (Zn₄₈H₁₂O₅₄), in a periodic cell of 11.17 by 11.17 Å at 120° (1.08 nm²) that is 32.5 Å high.", "dft": "Plane-wave PAW DFT, with a cutoff of 540 eV (around which the plane waves fade out), the Γ point alone, Gaussian smearing of 0.01 eV and a dipole correction. Each gas is one molecule in a box, at the same cutoff. Structures were converged on r²SCAN+rVV10's own forces, to 0.03 eV/Å unless a doubt says otherwise, by our optimiser, in which a learned potential only chooses the next point. Each energy is then a single point with a search for lower electronic states, magnetic ones included. The values in HSE06-D3(BJ), optB88-vdW, rev-vdW-DF2 and ωB97M-V are such single points on r²SCAN+rVV10's structures, and not those methods' own minima or saddles. ωB97M-V was run only where r²SCAN+rVV10 gives the slab a gap of over 1.2 eV in all the states concerned.", "search_for_poses": "Poses of the whole molecule were proposed by the learned potential PET-MAD-S 1.6.0 and another learned potential, from 240 starts and by brief heating. DFT relaxed 10 of the lowest. The bound state is the lowest that stayed whole, of those and of the reactions' own starts, and a lower one may exist.", "search_for_reactions": "The sorts of reaction were chosen by rule, from the molecule's groups and the face's sites. Each was searched with the potential PET-MAD (PET-MAD-S 1.6, learned from r²SCAN without spin), with D3(BJ) added, from many docked starts at a few sites of each kind and from the lowest poses, by climbing from half-made bonds and by driving them. A second search with a learned potential proposed further paths. DFT followed the likeliest paths of the likeliest sorts, going by their tops and by how firmly their products are held. A product is its own path's, and a lower one may lie at another site. A saddle has a negative curvature in DFT, and was followed down on both sides. No barrier was searched for between the gas, the bound state and a path's own start. A lower path, or another reaction altogether, may exist.", "warnings": "The optimiser's points go through the program's interface for dynamics, which can warn of a trajectory's energy whenever the search jumps to an unrelated structure. A real change of electronic state at a given structure shows against its single point, and is then listed as a doubt.", "states": "All of these are r²SCAN+rVV10's, unless a key names another method. An atom's number is its place in the cell, and a bonded neighbour is any atom within about 1.3 times the sum of the covalent radii, which at a saddle can be a mere contact. Energies count from the surface before the step, with any arriving gas far away. An imaginary wavenumber is from DFT's curvature along a direction that the optimiser's model gave, so its size is a lower limit. A slab's gap and edges are those of the whole thin slab at its k-points, surface states and underside included, so they aren't the material's own. Where a molecule has no bound empty level, its LUMO is a state of its box. The dipole is the whole cell's, and is positive where its positive end is on top. Lists of vibrations hold the other atoms still, and so can give a smaller imaginary one. Positions are those of the molecule and the atoms that hold it, with the vacuum along +z."}, "known_errors": ["This method's transition states missed our check against measurements: r²SCAN+rVV10 put 18 of 19, mostly of small molecules on silicon and metals, lower against the gas than experiments do, and was off by 0.38 eV on average (76% of their mean size, or 3.7 decades in a rate at 250 °C), and rev-vdW-DF2 by 0.30 eV (59%). A second check judged r²SCAN+rVV10's mean errors by pass marks that we fixed beforehand. Its measurements are mostly of small molecules, and its desorptions mostly of weakly bound ones, near 200 K. The 55 free-energy barriers to desorption from metals were 22% off, mostly too high, which passes, but is no better than guessing one value for all (rev-vdW-DF2 was 30% off, mostly too low, and misses). Without Au and Ag r²SCAN+rVV10's error is 32%, which would miss. The 31 on bare oxides and graphite were 18% off, which passes (rev-vdW-DF2 was 29% off, and misses). The 20 prefactors of desorption were 1.5 decades off, mostly too high, which only just passes, but is no better than guessing one value for all. The 16 free-energy barriers to a first reaction on metals were 26% off, mostly too low, which misses (rev-vdW-DF2 was 26% off, mostly too low, and misses). The 14 free-energy barriers to a layer's decomposition on metals were 51% off, mostly too high, which misses, and is no better than guessing one value for all (rev-vdW-DF2 was 50% off, and misses). The worst was four times too high, in a perfect layer that left its fragments no free site, and 3 more layers gave no value. The 10 chances that a precursor reacts at a collision were 4.2 decades off, too high in 8, which misses, and is no better than guessing one value for all (rev-vdW-DF2 was 4.0 decades off, too high in 8, and misses). About half of those references are our estimates from the dose that saturates a face, whereas the calculation is for its best site. The 12 chances that H₂ or CH₄ reacts at a collision with a metal were 1.6 decades off, too high in 12, which passes (rev-vdW-DF2 was 1.0 decades off, too high in 10, and passes). The 43 full layers' densities were 27% off, which misses. On metals the outcome was right for 42 of 43 molecules that react on heating, and 18 of 27 that leave whole, which misses. Another 5 of its slowest cases hadn't ended. No rate was checked for a precursor of Mo, Ru or Hf, on a native oxide, or for any precursor on a layer.", "In r²SCAN+rVV10, 39 bound states moved by 0.02 eV on average (1% of the binding), and by 0.2 eV at most. The tops of 34 fastest reactions moved by 0.11 eV (11% of the barrier): four were lower by 0.1 to 0.5 eV, and three were higher, the worst by 0.8 and 1.2 eV. Once a slower reaction's top fell by 0.5 eV, which made it the fastest. Both searches share their potentials and their rules for sites, so they can miss the same path.", "Outside the rates, energies are electronic ones, extrapolated to no smearing, with no zero-point, thermal or entropy terms and no spin–orbit coupling. They hold for this slab and coverage, and the slab's size wasn't varied for this case.", "The face is one ideal slab, without steps, defects or impurities other than any that its description names, and it carries one such molecule in each cell.", "These are calculated steps on ideal slabs, and no forecast of whether or where a film grows, even where the methods agree. A rule that we built on such steps called 22 of 50 published cases of selective deposition rightly (44%), where always saying “no selectivity” gets 25."], "doubts": ["The slab is undoped, so the field of the crystal's spontaneous polarisation isn't screened by carriers.", "Some of these results are doubtful; see the notes after them."], "binding": {"value": {"quantity": "adsorption energy, which is negative where it binds. With its sign turned it's the barrier to desorption, if none lies in the way of adsorption", "eV": {"r²SCAN+rVV10": -0.85, "HSE06-D3(BJ)": -0.87, "optB88-vdW": -0.86, "rev-vdW-DF2": -0.61, "ωB97M-V": -0.84}, "agreement": "The slab's 5 methods with dispersion agree on the sign, and span 0.26 eV, or 31% of r²SCAN+rVV10's value."}, "relaxed_poses_above_the_lowest_in_r²SCAN+rVV10_eV": "0.00 (it reacted), 0.02 (it reacted), 0.04 (it reacted), 0.05 (it reacted), 0.17 (it reacted), 0.31 (it reacted), 0.54 (it reacted), 0.74, 0.76, 0.82. These are the relaxations' own energies, before any search for a lower magnetic state.", "held_by": "no bond or hydrogen bond, going by distances", "shortest_distances_Å": {"its H to the face's Zn": 2.58}, "states": {"the surface alone": {"bonded_neighbours_Å": {"Zn94": "O90 1.98, O80 2.05, O82 2.05, O105 2.20, O106 2.21", "Zn98": "O89 1.94, O86 1.94, O80 1.95, O104 2.09"}, "bader_charges_e": {"Zn94": 1.34, "Zn98": 1.29}, "gap_eV": {"r²SCAN+rVV10": 1.57, "HSE06-D3(BJ)": 2.86}, "band_edges_from_the_vacuum_eV": {"r²SCAN+rVV10": {"highest_filled": -4.23, "lowest_empty": -2.67}, "HSE06-D3(BJ)": {"highest_filled": -4.99, "lowest_empty": -2.13}}, "dipole_e_Å": 0.35}, "the free molecule": {"bonded_neighbours_Å": {"Ru115": "C134 1.91, C132 1.91, C136 1.91, C121 2.20, C116 2.20, C119 2.21, C117 2.21", "H130": "C121 1.08", "H131": "C121 1.08"}, "bader_charges_e": {"Ru115": 0.87, "H130": 0.01, "H131": 0.02}, "homo_lumo_gap_eV": {"r²SCAN+rVV10": 4.22, "HSE06-D3(BJ)": 5.02}}, "the bound molecule": {"bonded_neighbours_Å": {"Zn94": "O90 1.98, O80 2.06, O82 2.07, O105 2.20, O106 2.20", "Zn98": "O89 1.93, O86 1.93, O80 1.95, O104 2.14", "Ru115": "C134 1.91, C136 1.91, C132 1.91, C116 2.20, C121 2.21, C117 2.22, C119 2.23", "H130": "C121 1.09", "H131": "C121 1.09"}, "bader_charges_e": {"Zn94": 1.34, "Zn98": 1.29, "Ru115": 0.86, "H130": 0.04, "H131": 0.04, "sum over the atoms from the gas": -0.04}, "gap_eV": {"r²SCAN+rVV10": 1.6, "HSE06-D3(BJ)": 2.91}, "dipole_e_Å": 0.12}}, "vibrations": {"method": "r²SCAN+rVV10, harmonic, with imaginary wavenumbers written as negative", "moving_atoms": "C9H10O3Ru", "zero_point_energy_less_the_reactants_eV": 0.01, "wavenumbers_per_cm": [3192, 3173, 3125, 3109, 3108, 3086, 3082, 3068, 3012, 2997, 2089, 2029, 2009, 1508, 1501, 1488, 1487, 1471, 1467, 1435, 1404, 1390, 1348, 1275, 1204, 1045, 1041, 1021, 1007, 1001, 956, 938, 922, 857, 820, 729, 626, 591, 565, 535, 514, 509, 487, 476, 463, 459, 454, 447, 435, 401, 390, 361, 328, 209, 202, 180, 160, 108, 94, 85, 79, 74, 70, 51, 44, 41, 28, 22, 15]}, "positions_Å": "O80 -3.80 16.10 14.98; O82 -3.80 12.85 14.98; O86 -1.06 14.49 14.61; O89 -1.05 17.72 14.61; O90 -6.63 14.48 14.59; Zn94 -4.92 14.48 15.58; Zn98 -1.88 16.11 15.29; O104 -0.26 16.11 16.69; O105 -5.94 12.89 16.71; O106 -5.94 16.08 16.71; Ru115 -2.42 13.80 20.13; C116 -4.56 13.31 19.97; C117 -4.42 14.74 19.91; C118 -5.10 15.63 20.91; C119 -3.56 15.26 18.89; C120 -3.27 16.72 18.74; C121 -2.94 14.28 18.04; H122 -5.09 12.91 20.83; H123 -4.69 12.74 19.06; H124 -5.32 15.07 21.82; H125 -4.51 16.50 21.18; H126 -6.05 15.98 20.50; H127 -3.17 17.24 19.69; H128 -4.09 17.19 18.18; H129 -2.36 16.87 18.16; H130 -2.15 14.64 17.39; H131 -3.52 13.46 17.64; C132 -2.44 13.77 22.04; O133 -2.49 13.76 23.19; C134 -0.78 14.77 20.04; O135 0.19 15.38 19.94; C136 -1.80 12.02 19.80; O137 -1.47 10.95 19.57"}, "reactions": [{"sort": "a reaction in which the face's O–H bond parts", "equation": "Ru(dmbd)(CO)₃ → RuC₉H₁₀O₃*, with new covalent bonds, and then H₂O leaves to the gas, having formed from the face's own OH groups", "reacting_bonds": {"where_the_path's_search_began": "as in a pose that reacted while it was relaxed", "bonds_to_form": ["C136–O103"], "bonds_to_break": ["O103–H109"]}, "outcome": "One saddle was found on the path. DFT relaxed another start at this site to a minimum with the by-product still adsorbed, and that gives the products on the surface. No way to it was joined. The by-product was then taken away and the rest relaxed by DFT, with no saddle for its leaving searched for.", "doubts": ["Some of these results are doubtful; see the notes after them."], "values": [{"quantity": "barrier, from the bound molecule to the highest saddle", "eV": {"r²SCAN+rVV10": 0.55, "HSE06-D3(BJ)": 0.63, "optB88-vdW": 0.57, "rev-vdW-DF2": 0.56}, "agreement": "The slab's 4 methods with dispersion span 0.08 eV, or 15% of r²SCAN+rVV10's value."}, {"quantity": "energy of the highest saddle, from the reactants apart", "eV": {"r²SCAN+rVV10": -0.3, "HSE06-D3(BJ)": -0.23, "optB88-vdW": -0.29, "rev-vdW-DF2": -0.05}, "agreement": "The slab's 4 methods with dispersion agree on the sign, and span 0.25 eV, or 83% of r²SCAN+rVV10's value."}, {"quantity": "reaction energy with all the products on the surface, from the reactants apart", "eV": {"r²SCAN+rVV10": -1.59, "HSE06-D3(BJ)": -1.68, "optB88-vdW": -1.39, "rev-vdW-DF2": -1.22}, "agreement": "The slab's 4 methods with dispersion agree on the sign, and span 0.46 eV, or 29% of r²SCAN+rVV10's value."}, {"quantity": "reaction energy with the by-product in the gas, from the reactants apart", "eV": {"r²SCAN+rVV10": -0.34, "HSE06-D3(BJ)": -0.45, "optB88-vdW": -0.22, "rev-vdW-DF2": -0.1}, "agreement": "The slab's 4 methods with dispersion agree on the sign, and span 0.35 eV, or 103% of r²SCAN+rVV10's value."}, {"quantity": "desorption energy of the by-product, which includes the surface's relaxation afterwards, with no barrier searched for", "eV": {"r²SCAN+rVV10": 1.25, "HSE06-D3(BJ)": 1.23, "optB88-vdW": 1.17, "rev-vdW-DF2": 1.12}, "agreement": "The slab's 4 methods with dispersion agree on the sign, and span 0.13 eV, or 10% of r²SCAN+rVV10's value."}], "states": [{"state": "the path's start", "is": "a minimum", "energy_eV": -0.63, "lengths_Å": {"C136–O103": 3.22, "O103–H109": 0.96}, "bonded_neighbours_Å": {"O103": "H109 0.96, Zn97 2.08, Zn95 2.20, Zn92 2.24", "H109": "O103 0.96", "C136": "O137 1.14, Ru115 1.92"}, "bader_charges_e": {"O103": -1.24, "H109": 0.54, "C136": 1.01, "sum over the atoms from the gas": -0.04}, "gap_eV": {"r²SCAN+rVV10": 1.6, "HSE06-D3(BJ)": 2.91}, "dipole_e_Å": 0.76}, {"state": "the saddle", "is": "a saddle", "energy_eV": -0.3, "lengths_Å": {"C136–O103": 1.96, "O103–H109": 0.98}, "angles_deg": {"H109–O103–C136": 104}, "imaginary_wavenumber_per_cm": 187, "bonded_neighbours_Å": {"O103": "H109 0.98, Zn95 2.11, Zn97 2.23", "H109": "O103 0.98", "C136": "O137 1.17, Ru115 2.00"}, "bader_charges_e": {"O103": -1.16, "H109": 0.59, "C136": 1.07, "sum over the atoms from the gas": -0.23}, "gap_eV": {"r²SCAN+rVV10": 1.64, "HSE06-D3(BJ)": 2.78}, "dipole_e_Å": 0.08, "other_bonds_since_the_reactants": "Zn92–O103 and Zn95–O107 parted"}, {"state": "the path's end", "is": "a minimum", "energy_eV": -1.16, "lengths_Å": {"C136–O103": 1.33, "O103–H109": 1.59}, "bonded_neighbours_Å": {"O103": "C136 1.33, Zn95 2.19, Zn97 2.27", "H109": "O107 1.01", "C136": "O137 1.25, O103 1.33, Ru115 2.10"}, "bader_charges_e": {"O103": -1.28, "H109": 0.65, "C136": 1.36, "sum over the atoms from the gas": -0.23}, "gap_eV": {"r²SCAN+rVV10": 0.68, "HSE06-D3(BJ)": 1.41}, "dipole_e_Å": -0.4, "other_bonds_since_the_reactants": "Zn92–O137 and O107–H109 formed, and Zn92–O103, Zn93–O107 and Zn95–O107 parted"}, {"state": "the products together on the surface", "bonded_neighbours_Å": {"O103": "C136 1.30, Zn92 2.00", "H109": "O107 0.97", "C136": "O137 1.27, O103 1.30, Ru115 2.12"}, "bader_charges_e": {"O103": -1.28, "H109": 0.58, "C136": 1.34}, "gap_eV": {"r²SCAN+rVV10": 1.15, "HSE06-D3(BJ)": 2.01}, "dipole_e_Å": -0.32}, {"state": "the product without its by-product", "bonded_neighbours_Å": {"O103": "C136 1.28, Zn92 1.98", "H109": "O107 0.96", "C136": "O137 1.27, O103 1.28, Ru115 2.15"}, "bader_charges_e": {"O103": -1.27, "H109": 0.58, "C136": 1.39}, "gap_eV": {"r²SCAN+rVV10": 1.06, "HSE06-D3(BJ)": 1.91}, "dipole_e_Å": -0.26}], "vibrations_at_its_top": {"method": "r²SCAN+rVV10, harmonic, with imaginary wavenumbers written as negative", "moving_atoms": "C9H11O4RuZn", "zero_point_energy_less_the_reactants_eV": 0.02, "wavenumbers_per_cm": [3493, 3183, 3166, 3122, 3114, 3103, 3085, 3084, 3078, 3013, 3012, 2029, 1953, 1858, 1518, 1505, 1494, 1488, 1473, 1467, 1440, 1403, 1398, 1348, 1275, 1205, 1048, 1046, 1023, 1006, 1004, 1001, 923, 921, 890, 842, 811, 783, 729, 621, 600, 584, 542, 535, 512, 509, 490, 476, 464, 463, 450, 415, 389, 368, 358, 340, 328, 273, 236, 226, 210, 191, 188, 164, 148, 140, 121, 117, 98, 85, 73, 62, 59, 53, 39, 28, 21, -160]}, "positions_Å": {"the saddle": "Zn95 0.75 11.20 15.37; Zn97 -1.85 9.76 15.32; O103 -0.37 10.26 16.90; H109 -0.63 11.14 17.25; Ru115 1.58 11.17 19.39; C116 3.70 10.62 19.48; C117 3.38 11.40 20.64; C118 4.11 12.67 20.94; C119 2.31 10.90 21.45; C120 1.82 11.63 22.67; C121 1.69 9.69 21.01; H122 4.40 11.08 18.78; H123 3.79 9.54 19.54; H124 4.52 13.10 20.02; H125 3.47 13.43 21.41; H126 4.95 12.47 21.61; H127 1.88 12.71 22.58; H128 2.41 11.33 23.54; H129 0.78 11.36 22.87; H130 0.79 9.39 21.53; H131 2.30 8.85 20.67; C132 1.93 12.74 18.38; O133 2.24 13.73 17.87; C134 -0.17 11.76 19.82; O135 -1.23 12.14 20.10; C136 1.12 9.75 18.07; O137 1.40 8.68 17.69", "the product without its by-product": "Zn92 0.84 8.01 15.39; Zn97 -1.96 9.62 15.38; O103 0.06 8.06 17.21; O107 -0.31 12.96 16.67; H109 -0.34 12.73 17.60; Ru115 1.23 10.39 18.66; C116 2.02 10.97 20.64; C117 0.99 9.99 20.81; C118 1.28 8.67 21.48; C119 -0.29 10.30 20.28; C120 -1.46 9.37 20.40; C121 -0.42 11.56 19.60; H122 1.80 12.02 20.80; H123 3.02 10.67 20.92; H124 0.76 7.84 21.00; H125 0.97 8.71 22.53; H126 2.35 8.47 21.46; H127 -1.94 9.52 21.38; H128 -2.20 9.58 19.63; H129 -1.18 8.32 20.33; H130 0.00 12.46 20.05; H131 -1.36 11.71 19.08; C132 2.18 11.80 17.87; O133 2.86 12.73 17.65; C134 2.44 8.98 18.37; O135 3.16 8.08 18.26; C136 -0.22 9.27 17.55; O137 -1.36 9.78 17.27"}, "notes_on_the_results": {"doubts": ["Its by-product was taken away and the rest relaxed. A short scan of any bond that held it met nothing harder than the reaction itself, but no saddle was searched for, so the rate is an upper limit."]}}, {"sort": "loss of its CO to the gas", "equation": "Ru(dmbd)(CO)₃ → Ru(dmbd)(CO)₂* + CO", "reacting_bonds": {"where_the_path's_search_began": "at an OH bonded to three Zn", "bonds_to_form": ["Ru115–O103"], "bonds_to_break": ["Ru115–C132"]}, "outcome": "One saddle was found on the path.", "values": [{"quantity": "barrier, from the bound molecule to the highest saddle", "eV": {"r²SCAN+rVV10": 1.33, "HSE06-D3(BJ)": 1.54, "optB88-vdW": 1.25, "rev-vdW-DF2": 1.33}, "agreement": "The slab's 4 methods with dispersion span 0.29 eV, or 22% of r²SCAN+rVV10's value."}, {"quantity": "energy of the highest saddle, from the reactants apart", "eV": {"r²SCAN+rVV10": 0.48, "HSE06-D3(BJ)": 0.68, "optB88-vdW": 0.39, "rev-vdW-DF2": 0.73}, "agreement": "The slab's 4 methods with dispersion agree on the sign, and span 0.34 eV, or 71% of r²SCAN+rVV10's value."}, {"quantity": "reaction energy with all the products on the surface, from the reactants apart", "eV": {"r²SCAN+rVV10": 0.0, "HSE06-D3(BJ)": 0.01, "optB88-vdW": -0.08, "rev-vdW-DF2": 0.24}, "agreement": "The slab's 4 methods with dispersion disagree on the sign, and span 0.32 eV."}, {"quantity": "reaction energy with the by-product in the gas, from the reactants apart", "eV": {"r²SCAN+rVV10": 0.26, "HSE06-D3(BJ)": 0.16, "optB88-vdW": 0.19, "rev-vdW-DF2": 0.46}, "agreement": "The slab's 4 methods with dispersion agree on the sign, and span 0.30 eV, or 115% of r²SCAN+rVV10's value."}, {"quantity": "desorption energy of the by-product, which includes the surface's relaxation afterwards, with no barrier searched for", "eV": {"r²SCAN+rVV10": 0.26, "HSE06-D3(BJ)": 0.15, "optB88-vdW": 0.27, "rev-vdW-DF2": 0.22}, "agreement": "The slab's 4 methods with dispersion agree on the sign, and span 0.12 eV, or 46% of r²SCAN+rVV10's value."}], "states": [{"state": "the saddle", "is": "a saddle", "energy_eV": 0.48, "lengths_Å": {"Ru115–O103": 2.42, "Ru115–C132": 2.54}, "angles_deg": {"C132–Ru115–O103": 76}, "imaginary_wavenumber_per_cm": 41, "bonded_neighbours_Å": {"O103": "H109 0.98, Zn95 2.09, Zn97 2.27", "Ru115": "C136 1.85, C134 1.87, C121 2.12, C119 2.25, C116 2.26, C117 2.30", "C132": "O133 1.16, Zn92 2.13"}, "bader_charges_e": {"O103": -1.22, "Ru115": 0.91, "C132": 0.95}, "gap_eV": {"r²SCAN+rVV10": 1.2, "HSE06-D3(BJ)": 2.03}, "dipole_e_Å": -0.06, "other_bonds_since_the_reactants": "Zn92–C132 formed, and Zn92–O103 and Zn95–O107 parted"}, {"state": "the path's end", "is": "a minimum", "energy_eV": 0.0, "lengths_Å": {"Ru115–O103": 2.22, "Ru115–C132": 3.43}, "bonded_neighbours_Å": {"O103": "H109 1.01, Zn95 2.08, Zn97 2.11, Ru115 2.22", "Ru115": "C136 1.85, C134 1.87, C121 2.13, C119 2.21, C116 2.23, C117 2.26, O103 2.22", "C132": "O133 1.13, Zn92 2.18"}, "bader_charges_e": {"O103": -1.24, "Ru115": 0.94, "C132": 1.12}, "gap_eV": {"r²SCAN+rVV10": 1.12, "HSE06-D3(BJ)": 2.0}, "dipole_e_Å": -0.49, "other_bonds_since_the_reactants": "Zn92–C132 formed, and Zn92–O103, Zn93–O107 and Zn95–O107 parted"}, {"state": "the surface after the step", "is": "a minimum", "lengths_Å": {"Ru115–O103": 2.2}, "bonded_neighbours_Å": {"O103": "H109 1.01, Zn97 2.06, Zn95 2.12, Ru115 2.20", "Ru115": "C136 1.85, C134 1.87, C121 2.13, C119 2.21, C116 2.23, C117 2.24, O103 2.20"}, "bader_charges_e": {"O103": -1.25, "Ru115": 0.94}, "gap_eV": {"r²SCAN+rVV10": 1.32, "HSE06-D3(BJ)": 2.3}, "band_edges_from_the_vacuum_eV": {"r²SCAN+rVV10": {"highest_filled": -4.97, "lowest_empty": -3.64}, "HSE06-D3(BJ)": {"highest_filled": -5.5, "lowest_empty": -3.2}}, "dipole_e_Å": -0.26, "other_bonds_since_the_reactants": "Zn92–O103, Zn93–O107 and Zn95–O107 parted"}]}, {"sort": "addition of the face's O–H to its dmbd ligand and its Ru", "equation": "O–H* + Ru(dmbd)(CO)₃ → O–Ru(CO)₃(dmbd·H)*", "outcome": "Another proposed top converged to a saddle, which wasn't followed down, and is given as an approximate top. In it the H goes to a C that has slipped off the metal. Any doubts or notes on a saddle or a path are the first search's. The product has a lower form, which a learned potential found and DFT relaxed, and the way to it wasn't calculated. The reaction energy is that form's.", "doubts": ["Some of these results are doubtful; see the notes after them."], "values": [{"quantity": "barrier, from the bound molecule to the approximate top", "eV": {"r²SCAN+rVV10": 1.18, "HSE06-D3(BJ)": 1.42, "optB88-vdW": 1.09, "rev-vdW-DF2": 1.14}, "agreement": "The slab's 4 methods with dispersion span 0.33 eV, or 28% of r²SCAN+rVV10's value."}, {"quantity": "energy of the approximate top, from the reactants apart", "eV": {"r²SCAN+rVV10": 0.33, "HSE06-D3(BJ)": 0.55, "optB88-vdW": 0.23, "rev-vdW-DF2": 0.53}, "agreement": "The slab's 4 methods with dispersion agree on the sign, and span 0.32 eV, or 97% of r²SCAN+rVV10's value."}, {"quantity": "reaction energy with all the products on the surface, from the reactants apart", "eV": {"r²SCAN+rVV10": -0.98, "HSE06-D3(BJ)": -0.88, "optB88-vdW": -1.08, "rev-vdW-DF2": -0.7}, "agreement": "The slab's 4 methods with dispersion agree on the sign, and span 0.38 eV, or 39% of r²SCAN+rVV10's value."}], "notes": ["HSE06-D3(BJ)'s values are less sure, since the program warned of the path's end (dispersion reference change)."], "states": [{"state": "the approximate top", "lengths_Å": {"H112–C116": 1.21, "Ru115–O106": 2.06, "O106–H112": 1.45, "Ru115–C116": 3.31}, "bonded_neighbours_Å": {"O106": "Zn102 1.93, Ru115 2.06", "H112": "C116 1.21", "Ru115": "C134 1.88, C136 1.88, C132 1.92, C121 2.19, C119 2.31, O106 2.06", "C116": "H122 1.09, H123 1.09, H112 1.21, C117 1.45"}, "bader_charges_e": {"O106": -1.11, "H112": 0.29, "Ru115": 1.03, "C116": -0.14}, "gap_eV": {"r²SCAN+rVV10": 1.62, "HSE06-D3(BJ)": 2.64}, "dipole_e_Å": 0.02}, {"state": "the settled product", "bonded_neighbours_Å": {"O106": "Zn102 2.02, Zn92 2.04, Ru115 2.10", "H112": "C116 1.09", "Ru115": "C134 1.86, C136 1.88, C132 1.96, C121 2.18, O106 2.10, O103 2.13", "C116": "H112 1.09, H122 1.10, H123 1.10, C117 1.50"}, "bader_charges_e": {"O106": -1.19, "H112": 0.01, "Ru115": 1.24, "C116": 0.01}, "gap_eV": {"r²SCAN+rVV10": 1.44, "HSE06-D3(BJ)": 2.36}, "dipole_e_Å": -0.31}], "notes_on_the_results": {"doubts": ["Its saddle is DFT's version of a proposed path's top, and wasn't joined to the reactants and the product, so a higher one may lie on the way."]}}], "other_sorts_that_were_searched": [{"sort": "a reaction in which the face's O–H bond parts, by another path", "equation": "Ru(dmbd)(CO)₃ → RuC₉H₁₀O₃*, with new covalent bonds", "outcome": "DFT followed it, but its top, its product or its rate was unsound, so its values are left out. As calculated it wasn't clearly faster than those that are given, though it might be."}], "rates": {"about": "Rates are by transition-state theory, from each named method's energies on r²SCAN+rVV10's structures, with a value for each temperature. The spread is the range of the methods' logarithms. rev-vdW-DF2 and optB88-vdW are close kin, so their agreement shows little. Gases are ideal, with their translation, rigid rotation, symmetry number and spin. Calculated vibrations are r²SCAN+rVV10's harmonic ones, of the whole molecule and of the surface's light atoms that it engages. A small imaginary one counts as real, and any under 50 cm⁻¹ is raised to that. Estimated vibrations come from a rule of ours, which turns a gas's rigid motions into soft vibrations and is fitted to calculated ones, so their prefactors are only typical ones. On 919 calculated states, most of them outside that fit, it misses the free energy's thermal part by 12% on average (about 13-fold in a rate at 280 °C), and by far more with bulky ligands, so it's shifted to match a like calculated state where there is one. Every site is taken to cover 0.2 nm², to match the calculated one, to ignore its neighbours and to trap each molecule that strikes it while it's empty. Desorption follows from that by detailed balance. “At once” marks a constant over kT/h, about 10¹³ s⁻¹, where this theory fails and no spread is given. A reaction's rate is how fast an unreacted site is converted for good, if that were its only reaction. A product can fall back until its by-product leaves, or until a further step uses it up, which is assumed to take a second. Only the time that a site spends unreacted is counted, so a rate can exceed that step's. The rate includes the wait for a molecule, so it can't exceed the collisions, and methods that all reach that limit may still differ on the barrier. Tunnelling, other conformers and a weakly bound molecule's free gliding are left out, so the spread isn't the whole error. These are single steps on an ideal face, and not rates of growth.", "celsius": [150, 250, 350, 450], "gas_pressure_Pa": 10, "log10_collisions_with_a_site_per_second": [4.2, 4.1, 4.1, 4.1], "the_whole_molecule": {"vibrations": "calculated", "entropy_of_adsorption_J_per_mol_K_at_250_C_and_1_bar": -191, "desorption": {"log10_prefactor_per_second_at_250_C": 17.9, "arrhenius_activation_energy_eV_at_250_C": {"r²SCAN+rVV10": 0.74, "optB88-vdW": 0.76, "HSE06-D3(BJ)": 0.76, "ωB97M-V": 0.74}, "log10_rate_constant_per_second": {"r²SCAN+rVV10": [9.0, 10.8, 11.9, 12.7], "rev-vdW-DF2": [11.9, "at once", "at once", "at once"], "optB88-vdW": [8.9, 10.6, 11.8, 12.6], "HSE06-D3(BJ)": [8.8, 10.6, 11.8, 12.6], "ωB97M-V": [9.1, 10.8, 11.9, 12.7], "spread": [3.1, null, null, null]}}, "log10_share_of_sites_taken_if_it_did_not_react": {"r²SCAN+rVV10": [-4.8, -6.6, -7.8, -8.6], "rev-vdW-DF2": [-7.7, -8.9, -9.7, -10.3], "optB88-vdW": [-4.7, -6.5, -7.7, -8.5], "HSE06-D3(BJ)": [-4.6, -6.4, -7.6, -8.5], "ωB97M-V": [-4.9, -6.7, -7.8, -8.6], "spread": [3.1, 2.5, 2.1, 1.8]}}, "reactions": [{"equation": "Ru(dmbd)(CO)₃ → RuC₉H₁₀O₃*, with new covalent bonds, and then H₂O leaves to the gas, having formed from the face's own OH groups", "vibrations": "calculated", "over_its_transition_state_from_the_bound_molecule": {"log10_prefactor_per_second_at_250_C": 11.8, "arrhenius_activation_energy_eV_at_250_C": {"r²SCAN+rVV10": 0.54, "rev-vdW-DF2": 0.54, "optB88-vdW": 0.56, "HSE06-D3(BJ)": 0.62}, "log10_rate_constant_per_second": {"r²SCAN+rVV10": [5.3, 6.6, 7.4, 8.0], "rev-vdW-DF2": [5.3, 6.5, 7.4, 8.0], "optB88-vdW": [5.1, 6.4, 7.3, 7.9], "HSE06-D3(BJ)": [4.4, 5.8, 6.8, 7.5], "spread": [0.9, 0.8, 0.6, 0.5]}}, "log10_reverse_rate_constant_per_second": {"r²SCAN+rVV10": [-0.4, 2.5, 4.4, 5.9], "rev-vdW-DF2": [1.1, 3.7, 5.4, 6.8], "optB88-vdW": [1.9, 4.4, 6.0, 7.3], "HSE06-D3(BJ)": [-2.2, 1.0, 3.2, 4.8], "spread": [4.1, 3.4, 2.8, 2.5]}, "desorption_of_its_by_product": {"log10_prefactor_per_second_at_250_C": 16.9, "arrhenius_activation_energy_eV_at_250_C": {"r²SCAN+rVV10": 1.16, "rev-vdW-DF2": 1.03, "optB88-vdW": 1.08, "HSE06-D3(BJ)": 1.13}, "log10_rate_constant_per_second": {"r²SCAN+rVV10": [3.1, 5.8, 7.6, 8.8], "rev-vdW-DF2": [4.7, 7.1, 8.6, 9.8], "optB88-vdW": [4.1, 6.6, 8.2, 9.4], "HSE06-D3(BJ)": [3.5, 6.1, 7.8, 9.0], "spread": [1.6, 1.3, 1.0, 1.0]}}, "log10_chance_that_a_colliding_molecule_reacts_before_it_leaves": {"r²SCAN+rVV10": [-3.7, -4.2, -4.5, -4.7], "rev-vdW-DF2": [-6.6, -6.5, -6.5, -6.4], "optB88-vdW": [-3.8, -4.2, -4.5, -4.7], "HSE06-D3(BJ)": [-4.4, -4.8, -5.0, -5.1], "spread": [2.9, 2.3, 2.0, 1.7]}, "log10_rate_per_site_per_second_if_it_were_the_only_reaction": {"r²SCAN+rVV10": [0.5, 0.0, -0.4, -0.6], "rev-vdW-DF2": [-2.4, -2.4, -2.4, -2.3], "optB88-vdW": [0.4, -0.1, -0.4, -0.6], "HSE06-D3(BJ)": [-0.2, -0.6, -0.9, -1.0], "spread": [2.9, 2.4, 2.0, 1.7]}}, {"equation": "Ru(dmbd)(CO)₃ → Ru(dmbd)(CO)₂* + CO", "vibrations": "calculated", "over_its_transition_state_from_the_bound_molecule": {"log10_prefactor_per_second_at_250_C": 12.2, "log10_rate_constant_per_second": {"r²SCAN+rVV10": [-3.4, -0.4, 1.6, 3.1], "rev-vdW-DF2": [-3.5, -0.5, 1.6, 3.0], "optB88-vdW": [-2.5, 0.3, 2.2, 3.6], "HSE06-D3(BJ)": [-5.9, -2.5, -0.1, 1.6], "spread": [3.4, 2.8, 2.3, 2.0]}}, "log10_rate_per_site_per_second_if_it_were_the_only_reaction": {"r²SCAN+rVV10": [-8.2, -7.0, -6.2, -5.5], "rev-vdW-DF2": [-11.2, -9.4, -8.2, -7.3], "optB88-vdW": [-7.2, -6.2, -5.5, -4.9], "HSE06-D3(BJ)": [-10.6, -8.9, -7.8, -6.9], "spread": [4.0, 3.2, 2.7, 2.4]}}, {"equation": "O–H* + Ru(dmbd)(CO)₃ → O–Ru(CO)₃(dmbd·H)*", "note": "An approximate top stands in for its transition state, so its rate is rough. By r²SCAN+rVV10 at 150 °C its product mostly falls back, so its rate rests on the assumed further step, and would be higher if that is quicker.", "vibrations": "calculated and estimated", "over_its_transition_state_from_the_bound_molecule": {"log10_prefactor_per_second_at_250_C": 12.5, "log10_rate_constant_per_second": {"r²SCAN+rVV10": [-0.5, 2.0, 3.7, 4.9], "rev-vdW-DF2": [0.0, 2.4, 4.0, 5.2], "optB88-vdW": [0.7, 2.9, 4.5, 5.6], "HSE06-D3(BJ)": [-3.2, -0.2, 1.8, 3.3], "spread": [3.9, 3.1, 2.7, 2.3]}}, "log10_rate_per_site_per_second_if_it_were_the_only_reaction": {"r²SCAN+rVV10": [-6.6, -8.6, -9.9, -10.9], "rev-vdW-DF2": [-9.9, -11.2, -12.1, -12.8], "optB88-vdW": [-5.4, -7.6, -9.1, -10.2], "HSE06-D3(BJ)": [-8.1, -9.5, -10.7, -11.5], "spread": [4.5, 3.6, 3.0, 2.6]}}]}, "notes_on_the_results": {"doubts": ["D3's coefficients for Ru switch near these structures, by a step of about 0.11 eV for each such atom, so HSE06-D3(BJ)'s values are less sure."]}, "run_times": ["placing of the adsorbate's starts, by geometry alone: 5 s on 4 vCPUs (AMD EPYC).", "relaxations with a learned potential, and not DFT, 2 runs (137 atoms): 2 to 62 s each on one shared H100.", "anneals by molecular dynamics, and relaxations with a learned potential, and not DFT, 5 runs (135 to 137 atoms): 24 to 79 s each on one shared H100.", "search for poses with the learned potential PET-MAD-S 1.6.0 and D3 (137 atoms): 1,918 s on 16 vCPUs (AMD EPYC).", "r²SCAN+rVV10 relaxation, with the learned potential PET-MAD choosing the steps, 24 runs (114 to 137 atoms): 35 to 720 s each on 16 vCPUs (AMD EPYC, Intel Xeon).", "r²SCAN+rVV10 single point, with a search for lower electronic states, 33 runs (114 to 137 atoms): 44 to 398 s each on 16 vCPUs (AMD EPYC, Intel Xeon).", "r²SCAN+rVV10 relaxation of a molecule in the DFT code, with the learned potential PET-MAD choosing the steps (23 atoms): 43 s on 16 vCPUs (AMD EPYC).", "r²SCAN+rVV10 single point of a molecule in the DFT code, with a search for lower electronic states (23 atoms): 45 s on 16 vCPUs (AMD EPYC).", "search for the step's paths with the learned potential PET-MAD and D3(BJ), 2 runs (137 atoms): 5,222 to 7,959 s each on 16 vCPUs (AMD EPYC, Intel Xeon).", "first guesses at the step's saddles with the learned potential PET-MAD and D3(BJ), 2 runs (137 atoms): 608 to 664 s each on 16 vCPUs (AMD EPYC).", "searches for saddles and their ends with a learned potential, and not DFT, 6 runs (137 atoms): 29 to 504 s each on one shared H100.", "turning groups about their bonds, with no energies, 2 runs: 3 to 5 s each on 4 vCPUs (AMD EPYC).", "checks of the proposed structures with the learned potential PET-MAD and D3(BJ), 2 runs (137 atoms): 303 to 407 s each on 8 vCPUs (AMD EPYC).", "r²SCAN+rVV10 search for saddles and their ends in the DFT code, with the learned potential PET-MAD choosing the steps, 4 runs (137 atoms): 915 to 46,034 s each on 32 vCPUs (AMD EPYC, Intel Xeon).", "r²SCAN+rVV10 relaxation of a molecule in the DFT code, with the learned potential PET-MAD choosing the steps, 2 runs (2 to 3 atoms): 18 s each on 8 vCPUs (AMD EPYC, Intel Xeon).", "r²SCAN+rVV10 single point of a molecule in the DFT code, with a search for lower electronic states, 2 runs (2 to 3 atoms): 28 to 31 s each on 8 vCPUs (AMD EPYC, Intel Xeon).", "rev-vdW-DF2 single point of a molecule in the DFT code, with a search for lower electronic states (23 atoms): 19 s on 16 vCPUs (AMD EPYC).", "optB88-vdW single point of a molecule in the DFT code, with a search for lower electronic states (23 atoms): 19 s on 16 vCPUs (AMD EPYC).", "HSE06-D3(BJ) single point of a molecule in the DFT code, with a search for lower electronic states (23 atoms): 10 s on one H200.", "rev-vdW-DF2 single point of a molecule in the DFT code, with a search for lower electronic states, 2 runs (2 to 3 atoms): 15 to 26 s each on 8 vCPUs (AMD EPYC, Intel Xeon).", "optB88-vdW single point of a molecule in the DFT code, with a search for lower electronic states, 2 runs (2 to 3 atoms): 18 to 26 s each on 8 vCPUs (Intel Xeon).", "HSE06-D3(BJ) single point of a molecule in the DFT code, with a search for lower electronic states, 2 runs (2 to 3 atoms): 18 to 27 s each on 8 vCPUs (Intel Xeon).", "rev-vdW-DF2 single point, with a search for lower electronic states, 7 runs (114 to 137 atoms): 44 to 143 s each on 16 vCPUs (AMD EPYC, Intel Xeon).", "optB88-vdW single point, with a search for lower electronic states, 7 runs (114 to 137 atoms): 47 to 133 s each on 16 vCPUs (AMD EPYC, Intel Xeon).", "HSE06-D3(BJ) single point, with a search for lower electronic states (114 atoms): 12 s on one H200.", "rev-vdW-DF2 single points on 4 structures in the DFT code, with a search for lower electronic states, 2 runs (137 atoms): 471 to 665 s each on 16 vCPUs (Intel Xeon).", "optB88-vdW single points on 4 structures in the DFT code, with a search for lower electronic states, 2 runs (137 atoms): 518 to 1,067 s each on 16 vCPUs (Intel Xeon).", "HSE06-D3(BJ) single points on 4 structures in the DFT code, with a search for lower electronic states, 2 runs (137 atoms): 1,069 to 1,994 s each on 16 vCPUs (AMD EPYC, Intel Xeon).", "r²SCAN+rVV10 search for saddles and their ends in the DFT code, with the learned potential PET-MAD choosing the steps, 2 runs (137 atoms): 3,248 to 4,510 s each on 16 vCPUs (AMD EPYC, Intel Xeon).", "HSE06-D3(BJ) single point, with a search for lower electronic states, 6 runs (134 to 137 atoms): 200 to 623 s each on 16 vCPUs (AMD EPYC, Intel Xeon).", "ωB97M-V single point, with a search for lower electronic states, 4 runs (137 atoms): 896 to 1,316 s each on 16 vCPUs (AMD EPYC, Intel Xeon).", "rev-vdW-DF2 single points on 5 structures in the DFT code, with a search for lower electronic states (137 atoms): 428 s on 16 vCPUs (Intel Xeon).", "optB88-vdW single points on 5 structures in the DFT code, with a search for lower electronic states (137 atoms): 677 s on 16 vCPUs (Intel Xeon).", "HSE06-D3(BJ) single points on 5 structures in the DFT code, with a search for lower electronic states (137 atoms): 3,077 s on 16 vCPUs (Intel Xeon).", "rev-vdW-DF2 single points on 3 structures in the DFT code, with a search for lower electronic states (137 atoms): 480 s on 16 vCPUs (Intel Xeon).", "optB88-vdW single points on 3 structures in the DFT code, with a search for lower electronic states (137 atoms): 530 s on 16 vCPUs (Intel Xeon).", "HSE06-D3(BJ) single points on 3 structures in the DFT code, with a search for lower electronic states (137 atoms): 1,214 s on 16 vCPUs (Intel Xeon).", "r²SCAN+rVV10 force constants by finite differences in the DFT code, 27 runs (23 to 137 atoms): 182 to 2,459 s each on 16 vCPUs (AMD EPYC, Intel Xeon).", "ωB97M-V single point, with a search for lower electronic states (114 atoms): 25 s on one H200.", "ωB97M-V single point of a molecule in the DFT code, with a search for lower electronic states (23 atoms): 23 s on one H200.", "r²SCAN+rVV10 force constants by finite differences in the DFT code, 2 runs (2 to 3 atoms): 69 to 81 s each on 8 vCPUs (Intel Xeon).", "r²SCAN+rVV10 scan of a by-product's bond to the surface in the DFT code, with the learned potential PET-MAD choosing the steps (137 atoms): 290 s on 16 vCPUs (Intel Xeon)."]}